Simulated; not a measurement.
{"formula": "K3AlP2", "space_group": "P-1", "property": "point defect", "of": {"defect": "Mg on Al's site", "site": ["Al", "2i", 0.3491, 0.2213, 0.5748]}, "method": {"name": "HSE06 supercell at one k-point, with the atoms held where r²SCAN+rVV10 left them after a search in PBEsol, and corrected for its size", "program": "VASP 6.6.1, with our DFT code for the band gap and the permittivities, and pydefect 0.10.1 for the correction"}, "notes": ["Charges from +1 to −1 were calculated, in a supercell of 96 atoms whose images lie 12.3 Å apart. There, at one mean-value k-point, away from Γ, VASP relaxed twelve defect structures with PBEsol, and then, with r²SCAN+rVV10, the best at each charge that the defect held. A relaxation stops, often at its first step in the second functional, once it is predicted to gain under 4 meV more in the first or 8 meV in the second, and that gain is counted. One that runs out of steps may have up to 50 meV left. The size correction (after Kumagai and Oba) uses a static permittivity of 8.7 to 13.0 by axis. Of three sites it is on the one that is lowest at a charge of −1, by 0.53 and 0.61 eV in PBEsol. Its other charges were started only there, and on another site its levels may differ. Of the four sites that Al has, only three were calculated."], "caution": "Some of these results are doubtful; see the notes after them.", "structure": {"cell": {"a": 8.789, "b": 11.744, "c": 15.141, "alpha": 72.58, "beta": 73.25, "gamma": 71.86}, "sites": [["K", "2i", 0.0134, 0.3792, 0.0851], ["K", "2i", 0.0092, 0.425, 0.6597], ["K", "2i", 0.0367, 0.0813, 0.2432], ["K", "2i", 0.1552, 0.0842, 0.807], ["K", "2i", 0.1785, 0.9197, 0.4719], ["K", "2i", 0.2809, 0.2485, 0.8818], ["K", "2i", 0.31, 0.7624, 0.1821], ["K", "2i", 0.3222, 0.398, 0.194], ["K", "2i", 0.326, 0.6217, 0.482], ["K", "2i", 0.3371, 0.573, 0.7448], ["K", "2i", 0.4642, 0.9004, 0.6504], ["K", "2i", 0.4796, 0.1075, 0.0874], ["Al", "2i", 0.0927, 0.8574, 0.9912], ["Al", "2i", 0.1399, 0.2669, 0.4462], ["Al", "2i", 0.3434, 0.6114, 0.9904], ["Al", "2i", 0.3491, 0.2213, 0.5748], ["P", "2i", 0.0126, 0.7072, 0.6568], ["P", "2i", 0.0911, 0.6615, 0.1056], ["P", "2i", 0.1363, 0.1286, 0.5918], ["P", "2i", 0.1722, 0.0128, 0.0377], ["P", "2i", 0.2805, 0.7803, 0.8576], ["P", "2i", 0.3422, 0.3688, 0.4307], ["P", "2i", 0.406, 0.4092, 0.9604], ["P", "2i", 0.4954, 0.828, 0.318]], "relaxed_in": "r²SCAN+rVV10", "starting_structure": "a measured one from the Crystallography Open Database"}, "values": {"stable_charges": null, "transition_levels": null}, "ground_state": {"method": "r²SCAN+rVV10", "program": "our DFT code", "energy_above_hull_meV_per_atom": 0, "magnetic_order": "none"}, "notes_on_the_results": {"notes": ["VASP then ran HSE06 on two of the defect's structures and on the perfect cell, with the atoms held. Those are the states that were stable in r²SCAN or might become so, and the hybrid hasn't tested any other charge. The valence-band top is the perfect cell's highest level, moved by r²SCAN's step from its k-point to the true top, and the gap of 1.4 eV is HSE06's by our DFT code.", "Its levels in HSE06 aren't settled, since not every run finished soundly.", "Counting from the valence-band top, the study from r²SCAN+rVV10's energies, in the same gap, has (0/−1) not settled.", "These further numbers aren't settled. HSE06 has only a state at a charge of −1, and so no level.", "The remaining notes are on the crystal's structure and ground state.", "An estimate puts this formula's other structure higher. It rests on a stored DFT result in our DFT code's r²SCAN, shifted by a fit to the scale of our DFT code's r²SCAN+rVV10. Only the shift depends on a structure that a learned potential relaxed.", "At its size, the gap in r²SCAN+rVV10 is typically 20 to 40% too narrow, by our tests, and can be under half the real one."], "on_the_method": {"known_error": "Only two deep acceptors' levels were checked, which were 0.06 and 0.13 eV deeper than measured."}}, "run_times": {"this_property": ["Our DFT code, r²SCAN single point, 2 runs (48 atoms): 13 s (8 k-points) and 27 s (32 k-points) on 16 vCPUs (AMD EPYC).", "Our DFT code, r²SCAN single point with band energies, 3 runs (48 atoms): from 16 s (8 k-points, bands at 7 k-points) to 35 s (8 k-points, bands at 40 k-points) on 16 vCPUs, summing to 72 s.", "Our DFT code, HSE06 single point (48 atoms, 4 k-points): 3.8 min on 32 vCPUs (Intel Xeon).", "Our DFT code, r²SCAN DFPT Γ-point phonons, permittivity and Born charges with their ground state (48 atoms, 18 k-points, further k-points of its own for the field's response): 13 min on 16 vCPUs (Intel Xeon).", "pydefect, finite-size charge corrections, 15 runs: 2 to 3 s each on 4 vCPUs, summing to 35 s.", "Its runs, timed or not, include those on the perfect crystal, and the semilocal search for the defect's structures."]}}